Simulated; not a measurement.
{"material": "amorphous SiO₂/largely crystalline HfO₂ with an oxide layer of Nb, at 3.6×10¹⁴ cations/cm²", "family": "thinner and thicker dipole layers between amorphous silica and largely crystalline hafnia", "design": {"dopant": "Nb", "codopant": null, "share": 50, "cations": 4}, "added_cations_1e14_per_cm2": {"Nb": 3.63}, "method": "Learned potentials made this structure. NEP89 quenched the two films, and PET-MAD relaxed them, and then, with every mass set to 25 u, melted the middle of the stack at 5000 K, held it at 3200 K for 4.5 ps, cooled it to 1400 K in 9 ps and then to 100 K, and relaxed it. r²SCAN at 500 eV (PAW, Γ point, dipole correction) then relaxed it for up to 12 steps, towards 0.12 eV/Å. Atoms tagged 0 stayed where the potentials put them, and those tagged 2 moved as one body. The undoped stacks' and crystalline oxides' values were calculated beforehand in the DFT code, with the same PAW files. A threshold shift is the vacuum step of a blank, which is the same stack with a layer of HfO₂, less this stack's. The blank's layer has as many cations as this one. What HSE06 adds to the blank is taken from a blank with eight. No cell was tested for whether bonds still join the silica to the hafnia.", "check_against_measurements": "At this dose the method failed its check. With La, Al and Y, mean shifts from the blank were 0.165 V off, where predicting no shift gives 0.166, though the three came out in the measured order. From the stack with no layer, which wasn't the check's zero, they were 0.05 V off. The measured values were interpolated or scaled from other doses, and the other elements and quantities are unchecked at this one. No measured shift was compared for Nb.", "limits": "There is no silicon channel, gate metal or fixed charge, and the layer was put at the interface by hand. The potentials have no explicit long-range electrostatics. PET-MAD's energies favour large dipoles more than r²SCAN's do, so it probably exaggerates differences between layers. The slab's free faces can set its gap. The melt's height is fixed by an assumed volume for each oxide, which the added thickness mostly repeats.", "note": "This is one small glass. Its step scatters from glass to glass by 0.6 to 1.2 V, depending on the layer, so only the mean of many is a prediction. A state's shares are as the DFT code divides it among the atoms, and another division would give other shares.", "zero_of_the_shifts": "The blank only adds HfO₂ to HfO₂, which should shift nothing, yet its vacuum step lies 0.21 ± 0.05 V from that of the stack with no layer, for an unknown cause. So the zero of these shifts is unsure by about that much, and those from the blank were mostly more negative than the measured ones.", "threshold_shift_of_all_cells_V": {"mean": -0.245, "standard_error": 0.067, "cells": 128, "mean_from_the_stack_with_no_layer": -0.032}, "r2SCAN": {"vacuum_step_hafnia_less_silica_eV": -1.25, "slab_gap_eV": 3.427, "highest_filled_state_shares": {"O": 0.95, "Si": 0.02, "Hf": 0.02, "Nb": 0.02}, "lowest_empty_state_shares": {"O": 0.31, "Si": 0.0, "Hf": 0.06, "Nb": 0.62}, "threshold_shift_V": -0.022, "largest_force_left_eV_per_angstrom": 0.098, "dopants": {"Nb": {"effective_coordination_number": 4.92, "oxygen_bond_angstrom": 1.923, "share_of_its_oxygens_on_Si": 0.45, "share_of_its_oxygens_on_Hf": 0.65}}, "Si_O_Si_bridges": 40, "oxygens_on_one_Si": 16, "O_O_bonds": 0}, "structure_from_the_learned_potentials": {"cell_angstrom": [10.5, 10.5, 28.0], "elements": "O Si O O O Si Si Si Si O O Si O O O O Si O O O O O O Si O Si O O O O O Si O O O O Si O O Si O O Si O Si Si O O O Si Si Si Si O Si Si O Si O O O Si Si O O O O O O O O O O Hf O O O Hf Hf Hf O O O Hf O O O O Hf Hf Hf Hf O Hf Hf O O O O O Hf Hf O O O Hf Hf Hf O O O O O O O Hf O O O O O O O Hf O O Hf Hf Hf O O Hf O O O O Hf O O O O O O Hf O O Nb O O O O O Nb O O O Nb Nb", "tags": "10011101111111000001100011010111011110101011100001010001110100000111000122221112212121111111212211222121222122221112111221121212211122112211221211111111111111", "positions_angstrom": [[5.362, 8.923, 9.447], [4.524, 10.298, 5.723], [1.972, 4.996, 6.269], [3.131, 10.166, 9.849], [1.895, 3.174, 11.768], [0.117, 3.892, 14.884], [3.104, 3.962, 6.839], [8.844, 6.275, 11.519], [4.0, 9.875, 15.42], [0.943, 8.616, 10.072], [7.044, 9.313, 17.206], [1.775, 8.759, 13.79], [4.669, 0.853, 15.243], [8.087, 2.536, 10.26], [4.598, 0.019, 7.361], [3.506, 0.895, 5.06], [0.924, 6.164, 6.734], [7.426, 4.479, 6.116], [9.435, 8.549, 8.433], [10.327, 1.579, 11.382], [4.427, 2.456, 13.151], [1.912, 10.171, 6.665], [0.801, 6.593, 8.303], [9.848, 1.529, 6.067], [8.013, 7.276, 12.51], [5.341, 2.086, 14.463], [3.828, 8.836, 5.499], [8.083, 0.546, 12.056], [4.62, 3.964, 6.172], [10.332, 3.288, 13.396], [5.153, 6.343, 9.318], [10.469, 7.636, 9.242], [3.237, 8.404, 8.018], [9.568, 3.369, 16.046], [7.885, 5.062, 10.97], [3.31, 7.64, 10.617], [2.372, 8.962, 10.725], [7.57, 10.186, 7.316], [6.799, 1.779, 13.901], [2.565, 8.672, 6.543], [2.223, 9.276, 12.295], [9.697, 3.078, 6.474], [7.424, 0.342, 13.481], [8.451, 10.435, 14.647], [4.899, 7.594, 10.294], [2.15, 1.126, 5.943], [9.974, 0.565, 7.38], [9.91, 5.659, 6.35], [6.497, 2.114, 6.703], [4.749, 4.806, 9.134], [7.138, 0.727, 6.133], [8.836, 1.213, 10.843], [8.919, 4.444, 6.822], [8.658, 4.427, 8.441], [4.135, 9.626, 8.646], [8.678, 4.023, 10.001], [6.246, 9.761, 13.231], [0.266, 3.068, 11.845], [6.092, 4.233, 8.318], [2.547, 9.882, 14.731], [2.488, 2.455, 6.839], [8.942, 10.105, 8.198], [6.124, 3.7, 6.775], [1.508, 7.546, 6.06], [8.492, 1.073, 5.288], [9.433, 6.857, 10.158], [8.809, 0.135, 9.684], [10.084, 5.968, 12.48], [3.309, 4.565, 8.304], [6.03, 0.002, 5.187], [0.724, 1.404, 5.21], [4.466, 4.24, 10.657], [3.585, 2.792, 21.122], [5.335, 3.908, 21.403], [0.089, 5.318, 20.922], [5.329, 5.279, 22.872], [9.7, 7.706, 16.199], [7.118, 0.167, 18.802], [7.138, 5.689, 18.78], [7.088, 1.325, 22.513], [7.086, 0.068, 20.931], [2.406, 7.366, 14.365], [1.834, 0.029, 22.885], [2.459, 5.784, 15.49], [7.083, 8.042, 21.114], [5.309, 9.345, 19.179], [5.407, 1.372, 19.018], [0.186, 8.594, 13.856], [9.514, 6.913, 14.17], [5.276, 2.912, 17.693], [0.25, 5.913, 18.913], [1.863, 3.257, 17.456], [3.574, 5.319, 20.922], [6.682, 5.142, 15.476], [8.839, 3.907, 21.406], [8.832, 5.282, 22.873], [1.865, 4.196, 19.312], [10.198, 3.995, 10.635], [8.841, 0.029, 22.883], [5.336, 0.03, 22.886], [5.333, 9.16, 21.413], [3.441, 5.749, 18.776], [3.582, 0.068, 20.929], [8.925, 4.103, 19.134], [0.088, 2.792, 21.124], [3.579, 6.57, 22.507], [1.836, 3.909, 21.41], [3.683, 0.184, 18.822], [0.087, 0.07, 20.925], [0.082, 8.044, 21.117], [5.339, 2.472, 22.933], [1.828, 7.722, 22.937], [8.711, 1.48, 19.167], [5.277, 6.726, 18.99], [6.62, 6.578, 16.894], [3.587, 1.323, 22.513], [5.591, 7.501, 11.73], [8.875, 6.625, 18.807], [3.583, 6.876, 16.957], [1.838, 2.472, 22.94], [5.334, 7.72, 22.935], [5.006, 8.614, 15.17], [3.897, 9.701, 17.055], [7.081, 6.572, 22.502], [1.246, 5.335, 17.225], [7.078, 5.318, 20.918], [5.248, 8.032, 17.37], [8.834, 9.16, 21.409], [0.088, 1.321, 22.513], [8.351, 5.246, 14.637], [1.861, 6.936, 19.273], [10.413, 0.24, 18.848], [7.09, 2.793, 21.119], [8.829, 7.722, 22.934], [3.696, 4.348, 17.192], [1.797, 10.002, 19.149], [1.832, 9.16, 21.41], [3.581, 8.043, 21.123], [5.597, 6.205, 14.197], [7.174, 1.721, 17.287], [1.832, 5.28, 22.884], [8.837, 2.473, 22.94], [8.832, 9.489, 19.329], [0.082, 6.574, 22.507], [0.465, 5.5, 14.832], [5.344, 4.144, 19.25], [3.536, 3.827, 12.287], [7.145, 4.164, 17.356], [7.697, 7.96, 14.753], [3.317, 1.879, 17.751], [9.83, 10.377, 16.975], [5.485, 3.339, 15.486], [6.264, 7.841, 13.487], [3.222, 4.931, 13.654], [0.272, 2.152, 18.037], [1.613, 3.417, 15.433], [8.755, 2.8, 17.728], [8.673, 9.204, 16.116]]}, "structure_after_r2SCAN": {"cell_angstrom": [10.5, 10.5, 28.0], "elements": "O Si O O O Si Si Si Si O O Si O O O O Si O O O O O O Si O Si O O O O O Si O O O O Si O O Si O O Si O Si Si O O O Si Si Si Si O Si Si O Si O O O Si Si O O O O O O O O O O Hf O O O Hf Hf Hf O O O Hf O O O O Hf Hf Hf Hf O Hf Hf O O O O O Hf Hf O O O Hf Hf Hf O O O O O O O Hf O O O O O O O Hf O O Hf Hf Hf O O Hf O O O O Hf O O O O O O Hf O O Nb O O O O O Nb O O O Nb Nb", "tags": "10011101111111000001100011010111011110101011100001010001110100000111000122221112212121111111212211222121222122221112111221121212211122112211221211111111111111", "positions_angstrom": [[5.372, 8.945, 9.442], [4.524, 10.298, 5.723], [1.972, 4.996, 6.269], [3.127, 10.174, 9.841], [2.041, 3.185, 11.693], [0.306, 3.847, 14.79], [3.104, 3.962, 6.839], [8.92, 6.26, 11.492], [4.143, 9.927, 15.377], [0.956, 8.597, 10.078], [7.28, 9.342, 17.173], [1.832, 8.822, 13.816], [4.816, 0.9, 15.192], [8.201, 2.511, 10.277], [4.598, 0.019, 7.361], [3.506, 0.895, 5.06], [0.924, 6.164, 6.734], [7.426, 4.479, 6.116], [9.435, 8.549, 8.433], [10.528, 1.57, 11.209], [4.599, 2.477, 13.098], [1.912, 10.171, 6.665], [0.801, 6.593, 8.303], [9.848, 1.529, 6.067], [8.103, 7.264, 12.476], [5.507, 2.122, 14.415], [3.828, 8.836, 5.499], [8.406, 0.565, 12.155], [4.62, 3.964, 6.172], [10.485, 3.243, 13.304], [5.145, 6.371, 9.307], [10.476, 7.64, 9.233], [3.237, 8.404, 8.018], [9.724, 3.365, 15.941], [7.979, 5.009, 11.01], [3.349, 7.678, 10.656], [2.377, 8.977, 10.731], [7.57, 10.186, 7.316], [6.973, 1.815, 13.88], [2.565, 8.672, 6.543], [2.195, 9.31, 12.293], [9.697, 3.078, 6.474], [7.635, 0.375, 13.525], [8.59, 10.489, 14.749], [4.932, 7.618, 10.304], [2.15, 1.126, 5.943], [9.974, 0.565, 7.38], [9.91, 5.659, 6.35], [6.497, 2.114, 6.703], [4.759, 4.83, 9.114], [7.138, 0.727, 6.133], [8.986, 1.196, 10.831], [8.919, 4.444, 6.822], [8.658, 4.427, 8.441], [4.135, 9.626, 8.646], [8.763, 4.004, 9.998], [6.457, 9.807, 13.202], [0.416, 3.05, 11.743], [6.092, 4.233, 8.318], [2.68, 9.928, 14.709], [2.488, 2.455, 6.839], [8.942, 10.105, 8.198], [6.124, 3.7, 6.775], [1.508, 7.546, 6.06], [8.492, 1.073, 5.288], [9.429, 6.827, 10.101], [8.803, 0.107, 9.695], [10.218, 6.016, 12.398], [3.309, 4.565, 8.304], [6.03, 0.002, 5.187], [0.724, 1.404, 5.21], [4.558, 4.253, 10.64], [3.779, 2.894, 21.057], [5.529, 4.011, 21.338], [0.282, 5.421, 20.856], [5.522, 5.382, 22.807], [9.802, 7.536, 16.202], [7.302, 0.239, 18.732], [7.341, 5.768, 18.722], [7.282, 1.428, 22.447], [7.28, 0.171, 20.866], [2.474, 7.418, 14.342], [2.028, 0.131, 22.819], [2.616, 5.83, 15.441], [7.276, 8.145, 21.048], [5.503, 9.434, 19.117], [5.599, 1.452, 18.964], [0.24, 8.668, 13.983], [9.652, 6.872, 14.135], [5.444, 2.978, 17.644], [0.44, 5.978, 18.83], [2.038, 3.296, 17.391], [3.767, 5.422, 20.856], [6.807, 5.19, 15.437], [9.033, 4.009, 21.341], [9.026, 5.384, 22.808], [2.036, 4.267, 19.234], [10.308, 4.005, 10.572], [9.034, 0.132, 22.818], [5.53, 0.132, 22.821], [5.527, 9.262, 21.348], [3.652, 5.807, 18.71], [3.776, 0.17, 20.864], [9.116, 4.179, 19.046], [0.282, 2.894, 21.058], [3.773, 6.673, 22.442], [2.03, 4.012, 21.344], [3.874, 0.258, 18.766], [0.281, 0.172, 20.86], [0.275, 8.146, 21.051], [5.533, 2.574, 22.867], [2.022, 7.825, 22.871], [8.914, 1.539, 19.07], [5.466, 6.82, 18.939], [6.807, 6.634, 16.841], [3.781, 1.425, 22.447], [5.663, 7.55, 11.724], [9.052, 6.707, 18.808], [3.779, 6.921, 16.891], [2.032, 2.574, 22.875], [5.527, 7.822, 22.869], [5.155, 8.679, 15.097], [4.07, 9.75, 17.009], [7.274, 6.675, 22.437], [1.401, 5.355, 17.124], [7.272, 5.42, 20.852], [5.444, 8.093, 17.317], [9.027, 9.262, 21.344], [0.281, 1.423, 22.448], [8.446, 5.256, 14.551], [2.054, 6.984, 19.174], [10.62, 0.277, 18.759], [7.283, 2.895, 21.054], [9.023, 7.824, 22.868], [3.871, 4.399, 17.121], [2.002, 10.059, 19.124], [2.025, 9.262, 21.345], [3.775, 8.145, 21.057], [5.71, 6.277, 14.204], [7.359, 1.776, 17.208], [2.026, 5.382, 22.818], [9.031, 2.575, 22.874], [9.02, 9.576, 19.268], [0.275, 6.676, 22.441], [0.62, 5.456, 14.724], [5.506, 4.235, 19.182], [3.663, 3.836, 12.263], [7.322, 4.22, 17.302], [7.88, 8.008, 14.7], [3.498, 1.942, 17.714], [10.208, 10.209, 16.91], [5.641, 3.377, 15.435], [6.416, 7.894, 13.459], [3.373, 4.971, 13.611], [0.454, 2.178, 17.939], [1.785, 3.382, 15.366], [8.926, 2.862, 17.646], [8.919, 9.136, 16.102]]}, "run_times": ["melt and quench of 2 cells with the learned potential PET-MAD, 64 runs (158 atoms): 1,985 to 5,702 s each on 4 vCPUs (AMD EPYC, Intel Xeon).", "r²SCAN relaxation, 128 runs (158 atoms): 85 to 743 s each on 16 vCPUs (AMD EPYC, Intel Xeon).", "HSE06 single point, 4 runs (158 atoms): 402 to 542 s each on 16 vCPUs (AMD EPYC)."]}